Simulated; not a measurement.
{"formula": "HgCoCl4", "space_group": "P-42c", "property": "refractive index and optical absorption", "method": {"name": "r²SCAN+U+rVV10 by independent particles, moved to HSE06's gap, without excitons, local fields, phonons or spin–orbit coupling", "program": "dft", "known_error": "We have no test on magnets, and in our tests on 54 other crystals with direct gaps over 1.2 eV, it missed the refractive index measured below the gap by 3% on average."}, "notes": ["In a magnet one shift for all transitions is crude, and those within an ion's own shell, which colour many such crystals, are missing.", "The onsets share the error of HSE06's gap. In our tests on 44 magnetic insulators of 3d metals, HSE06 missed the measured gap, mostly an edge of absorption, by 0.7 eV on average, and was usually too wide.", "The remaining notes are on the crystal's structure and ground state.", "In our tests on five chlorides and bromides, the gap in r²SCAN with a U was up to 1.5 eV too narrow.", "r²SCAN+U+rVV10 can choose the wrong magnetic order, or give one to a crystal that really has none."], "caution": "The crystal's structure or ground state is in some doubt; see the notes after the results.", "values": {"refractive_index_at_long_wavelengths": 1.86, "electronic_permittivity": 3.46, "refractive_index_at_589_nm": 1.91, "refractive_index_at_589_nm_by_polarisation": {"across c": 1.91, "along c": 1.93}, "birefringence_at_long_wavelengths": 0.015, "birefringence_at_589_nm": 0.018, "abbe_number": 21, "onset_of_direct_absorption_at_1_per_μm_eV": 3.66, "onset_above_band_gap_eV": 0.34, "onset_of_direct_absorption_at_10_per_μm_eV": 4.38, "direct_absorption_at_589_nm_per_μm": 0, "efficiency_of_an_ideal_solar_cell_0.5_μm_thick_by_direct_absorption_percent": 0.6}, "structure": {"cell": {"a": 5.38, "c": 11.021}, "sites": [["Hg", "2e", 0, 0, 0], ["Co", "2b", 0.5, 0, 0.25], ["Cl", "8n", 0.2645, 0.2707, 0.6337]], "relaxed_in": "r²SCAN+U+rVV10 (U = 2.3 eV on Co)", "starting_structure": "a calculated one from the Alexandria database"}, "ground_state": {"method": "r²SCAN+U+rVV10", "program": "dft", "energy_above_hull_meV_per_atom": 80, "magnetic_order": "ferromagnetic", "kind_of_order_is_decided_in_this_method": false}, "notes_on_the_results": {"notes": ["Every transition is moved up by 0.92 eV, which makes the least direct gap 3.62 eV, as in HSE06. The band gap in HSE06 is 3.32 eV, and without a phonon or the flip of a spin nothing is absorbed between the two.", "The transition across r²SCAN+U+rVV10's least direct gap, at Γ, is allowed: its Kane energy 2|p|²/m is 3.99 eV, as a mean over polarisations (4.1 across c and 3.8 along c). That is summed over the 3 transitions within about 0.03 eV of the lowest.", "The polarisations' onsets lie close together: their spread, from where one reaches 1 per μm to where all do, is 0.01 eV.", "Up to 11 eV, the mean ε₂, smoothed by 0.1 eV, has peaks of 3.3 at 5.1 eV and 5.0 at 9.9 eV.", "The remaining notes are on the crystal's structure and ground state.", "The magnetic order is undecided, since the lowest states are too close to rank with confidence.", "The gap depends on the order: in r²SCAN+U+rVV10 and on the same k-points, another state, with opposed spins and no net moment, has a gap that is 0.19 eV wider."]}, "run_times": {"this_property": ["HSE06 single point (12 atoms, 32 k-points, spin-polarised): 71 s on 16 vCPUs (Intel Xeon).", "r²SCAN+U+rVV10 single point with independent-particle optics (12 atoms, 128 k-points, 136 bands, k·p interpolation between the k-points, spin-polarised): 63 s on 16 vCPUs (Intel Xeon).", "r²SCAN+U+rVV10 single point with independent-particle optics (12 atoms, 128 k-points, 1 k-point for the optics, 36 empty bands, spin-polarised): 93 s on 16 vCPUs (Intel Xeon).", "Together these used 61 vCPU-minutes."]}}